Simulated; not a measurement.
{"formula": "Sc4Pd15Bi", "space_group": "P4/mmm", "property": "orbital make-up of the electronic states", "method": {"name": "r²SCAN, with Löwdin's projections of the states", "program": "our DFT code", "known_error": "In our tests on 61 crystals, our DFT code and VASP agreed within 0.05 eV on a centre and 1 point on a share nine times in ten, but another choice of orbitals often changes a share by 10 to 60% of itself, and typically moves a centre by 0.1 eV, or by 0.3 for an early metal's d and 0.7 for a metal's p."}, "notes": ["Our DFT code projects the states on free atoms' orbitals, made orthogonal by Löwdin's method, and our own script averages over energy, so counts and shares are approximate.", "A shell's centre is the mean energy of the middle 80% of its filled states, over all its element's atoms, and its marks are the means around their 10% and 90% points. Its count includes its share of the bonds, so a formally empty shell has one too.", "Energies are from the Fermi level, and states are counted down to −12 eV, or −17 for Sc 3d, Bi 6s and Bi 6p. A shell may have gaps between its marks, so its centre is a mean and needn't be a level. Weight in a distant band can pull a mark far out, and the centre too.", "Densities of states are of both spins, and are converged to about 5%, except beside narrow peaks and in dips. Those at the Fermi level are averaged over about 0.1 eV, so beside a steep edge they take in its tail.", "The rest of the states lies in shells that aren't named, such as most elements' outer s, or in no orbital, as between the atoms. Most metals' empty p shells aren't projected on, so their neighbours' counts and shares take in part of that weight.", "The d shell of Sc is wide enough to take in part of the neighbours' states, so its weight in the filled states and at the Fermi level can be too high.", "These states are calculated without spin–orbit coupling, which would split Bi 6p."], "structure": {"cell": {"a": 3.998, "c": 19.99}, "sites": [["Sc", "2g", 0, 0, 0.2057], ["Sc", "2g", 0, 0, 0.4016], ["Pd", "1c", 0.5, 0.5, 0], ["Pd", "2e", 0, 0.5, 0.5], ["Pd", "2h", 0.5, 0.5, 0.2025], ["Pd", "2h", 0.5, 0.5, 0.4012], ["Pd", "4i", 0, 0.5, 0.1052], ["Pd", "4i", 0, 0.5, 0.3023], ["Bi", "1a", 0, 0, 0]], "relaxed_in": "r²SCAN", "starting_structure": "a calculated one from the Alexandria database"}, "values": {"filled_shells": {"Sc 3d": {"electrons_per_atom": 1.7, "centre_eV": -2.6, "lower_mark_eV": -4.5, "upper_mark_eV": -0.5}, "Pd 4d": {"electrons_per_atom": 9.3, "centre_eV": -2.73, "lower_mark_eV": -4.4, "upper_mark_eV": -1.0}, "Bi 6s": {"electrons_per_atom": 1.7, "centre_eV": -11.29, "lower_mark_eV": -12.7, "upper_mark_eV": -2.2}, "Bi 6p": {"electrons_per_atom": 2.9, "centre_eV": -4.64, "lower_mark_eV": -6.2, "upper_mark_eV": -1.1}}, "states_at_the_fermi_level_per_eV_per_atom": 0.45, "mean_states_per_eV_per_atom_in_ranges_from_the_fermi_level": {"−1.5 to 0 eV": 1.01, "−0.3 to 0 eV": 0.74, "0 to 0.3 eV": 0.26, "0 to 1.5 eV": 0.24}, "shares_at_the_fermi_level_percent": {"Pd 4d": 59, "Sc 3d": 14, "Bi 6p": 4, "the rest": 23}, "states_at_the_fermi_level_per_eV_per_atom_of_its_element": {"Sc 3d": 0.31, "Pd 4d": 0.35, "Bi 6s": 0.019, "Bi 6p": 0.32}}, "ground_state": {"method": "r²SCAN", "program": "our DFT code", "energy_above_hull_meV_per_atom": 1, "magnetic_order": "none"}, "notes_on_the_results": {"notes": ["Within 1.5 eV of the Fermi level the density of states, per eV and atom and averaged over about 0.1 eV, is highest (1.89) at the lower end of that range. Within 1.5 eV of the Fermi level it is lowest (0.13) at the upper end of that range."]}, "run_times": {"this_property": ["Our DFT code, r²SCAN single point with density of states (20 atoms, 243 k-points, 1,156-point k-mesh for the density of states): 95 s on 16 vCPUs (Intel Xeon)."]}}